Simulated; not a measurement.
{"series": "Responses to fields and strains: AlN with 8 X on cation sites and 4 V on cation sites, in a cell of 48 formula units, stress-free", "what_changes": "the element X", "about": "These values are gathered from the members' own records, and the series may have further members that aren't given here. A pair of members is compared in the methods that have both. The methods disagree on it if two put it in opposite orders, each by more than any stated margin, and it's otherwise too close to tell if one is within that margin. Signs are counted likewise. A percentage is null where the mean size is within the margin. Agreement between methods doesn't show that they're right.", "quantities": [{"quantity": "the wurtzite phase's static permittivity along c", "methods_and_checks": ["DFT, for one domain at 0 K, from structures that the learned potential PET-MAD proposed. Each functional has its own relaxations. Against measurements, the static permittivity of stress-free cells in r²SCAN+rVV10 had errors of −35 to +15% (9 values) in AlN and its alloys."], "members": [{"member": "Mg", "r²SCAN+rVV10": 10.94, "r²SCAN": 10.98, "PBEsol": 11.9, "LDA": 11.61, "HSE06": 10.82}, {"member": "Ca", "r²SCAN+rVV10": 11.76, "r²SCAN": 11.79, "PBEsol": 12.81, "LDA": 12.57, "HSE06": 11.64}, {"member": "Zn", "note": "Its own record lists a doubt. In r²SCAN+rVV10, r²SCAN, PBEsol and LDA the wurtzite phase's gap is under 0.6 eV, where a functional's error in the gap can weigh heavily on the responses.", "r²SCAN+rVV10": 11.54, "r²SCAN": 11.6, "PBEsol": 12.54, "LDA": 12.22, "HSE06": 11.35}], "agreement": {"margin": 0.05, "all methods": {"on_each_member's_sign": {"agree": 3, "disagree": 0}, "on_each_pair's_order": {"agree": 3, "disagree": 0}}, "r²SCAN against r²SCAN+rVV10": {"on_each_member's_sign": {"agree": 3, "disagree": 0}, "on_each_pair's_order": {"agree": 3, "disagree": 0}, "mean_difference": 0.0433, "mean_absolute_difference_as_percent_of_the_mean_size": 0.4, "mean_absolute_difference_in_changes_between_members_as_percent_of_their_mean_size": 3.7}, "PBEsol against r²SCAN+rVV10": {"on_each_member's_sign": {"agree": 3, "disagree": 0}, "on_each_pair's_order": {"agree": 3, "disagree": 0}, "mean_difference": 1.0, "mean_absolute_difference_as_percent_of_the_mean_size": 8.8, "mean_absolute_difference_in_changes_between_members_as_percent_of_their_mean_size": 11.0}, "LDA against r²SCAN+rVV10": {"on_each_member's_sign": {"agree": 3, "disagree": 0}, "on_each_pair's_order": {"agree": 3, "disagree": 0}, "mean_difference": 0.72, "mean_absolute_difference_as_percent_of_the_mean_size": 6.3, "mean_absolute_difference_in_changes_between_members_as_percent_of_their_mean_size": 17.1}, "HSE06 against r²SCAN+rVV10": {"on_each_member's_sign": {"agree": 3, "disagree": 0}, "on_each_pair's_order": {"agree": 3, "disagree": 0}, "mean_difference": -0.143, "mean_absolute_difference_as_percent_of_the_mean_size": 1.3, "mean_absolute_difference_in_changes_between_members_as_percent_of_their_mean_size": 8.5}}}, {"quantity": "the wurtzite phase's e33, in C/m²", "methods_and_checks": ["DFT, for one domain at 0 K, from structures that the learned potential PET-MAD proposed. Each functional has its own relaxations. Against measurements, the constants e of stress-free cells in r²SCAN+rVV10 had errors of −13 to +24% (14 values) in AlN and its alloys."], "members": [{"member": "Mg", "r²SCAN+rVV10": 1.62, "r²SCAN": 1.56, "PBEsol": 1.71, "LDA": 1.8, "HSE06": 1.57}, {"member": "Ca", "r²SCAN+rVV10": 1.47, "r²SCAN": 1.39, "PBEsol": 1.6, "LDA": 1.72, "HSE06": 1.39}, {"member": "Zn", "note": "Its own record lists a doubt. In r²SCAN+rVV10, r²SCAN, PBEsol and LDA the wurtzite phase's gap is under 0.6 eV, where a functional's error in the gap can weigh heavily on the responses.", "r²SCAN+rVV10": 1.39, "r²SCAN": 1.33, "PBEsol": 1.48, "LDA": 1.55, "HSE06": 1.34}], "agreement": {"margin": 0.015, "all methods": {"on_each_member's_sign": {"agree": 3, "disagree": 0}, "on_each_pair's_order": {"agree": 3, "disagree": 0}}, "r²SCAN against r²SCAN+rVV10": {"on_each_member's_sign": {"agree": 3, "disagree": 0}, "on_each_pair's_order": {"agree": 3, "disagree": 0}, "mean_difference": -0.0667, "mean_absolute_difference_as_percent_of_the_mean_size": 4.5, "mean_absolute_difference_in_changes_between_members_as_percent_of_their_mean_size": 8.7}, "PBEsol against r²SCAN+rVV10": {"on_each_member's_sign": {"agree": 3, "disagree": 0}, "on_each_pair's_order": {"agree": 3, "disagree": 0}, "mean_difference": 0.103, "mean_absolute_difference_as_percent_of_the_mean_size": 6.9, "mean_absolute_difference_in_changes_between_members_as_percent_of_their_mean_size": 17.4}, "LDA against r²SCAN+rVV10": {"on_each_member's_sign": {"agree": 3, "disagree": 0}, "on_each_pair's_order": {"agree": 3, "disagree": 0}, "mean_difference": 0.197, "mean_absolute_difference_as_percent_of_the_mean_size": 13.2, "mean_absolute_difference_in_changes_between_members_as_percent_of_their_mean_size": 39.1}, "HSE06 against r²SCAN+rVV10": {"on_each_member's_sign": {"agree": 3, "disagree": 0}, "on_each_pair's_order": {"agree": 3, "disagree": 0}, "mean_difference": -0.06, "mean_absolute_difference_as_percent_of_the_mean_size": 4.0, "mean_absolute_difference_in_changes_between_members_as_percent_of_their_mean_size": 13.0}}}, {"quantity": "the wurtzite phase's d33 with its plane clamped, in pm/V", "methods_and_checks": ["DFT, for one domain at 0 K, from structures that the learned potential PET-MAD proposed. Each functional has its own relaxations. Against measurements, the constants d of stress-free cells in r²SCAN+rVV10 had errors of −22 to +28% (9 values) in AlN and its alloys."], "members": [{"member": "Mg", "r²SCAN+rVV10": 5.41, "r²SCAN": 5.21, "PBEsol": 6.28, "LDA": 6.32, "HSE06": 5.24}, {"member": "Ca", "r²SCAN+rVV10": 5.63, "r²SCAN": 5.31, "PBEsol": 6.72, "LDA": 6.92, "HSE06": 5.33}, {"member": "Zn", "note": "Its own record lists a doubt. In r²SCAN+rVV10, r²SCAN, PBEsol and LDA the wurtzite phase's gap is under 0.6 eV, where a functional's error in the gap can weigh heavily on the responses.", "r²SCAN+rVV10": 4.08, "r²SCAN": 3.91, "PBEsol": 4.69, "LDA": 4.68, "HSE06": 3.98}], "agreement": {"margin": 0.05, "all methods": {"on_each_member's_sign": {"agree": 3, "disagree": 0}, "on_each_pair's_order": {"agree": 3, "disagree": 0}}, "r²SCAN against r²SCAN+rVV10": {"on_each_member's_sign": {"agree": 3, "disagree": 0}, "on_each_pair's_order": {"agree": 3, "disagree": 0}, "mean_difference": -0.23, "mean_absolute_difference_as_percent_of_the_mean_size": 4.6, "mean_absolute_difference_in_changes_between_members_as_percent_of_their_mean_size": 9.7}, "PBEsol against r²SCAN+rVV10": {"on_each_member's_sign": {"agree": 3, "disagree": 0}, "on_each_pair's_order": {"agree": 3, "disagree": 0}, "mean_difference": 0.857, "mean_absolute_difference_as_percent_of_the_mean_size": 17.0, "mean_absolute_difference_in_changes_between_members_as_percent_of_their_mean_size": 31.0}, "LDA against r²SCAN+rVV10": {"on_each_member's_sign": {"agree": 3, "disagree": 0}, "on_each_pair's_order": {"agree": 3, "disagree": 0}, "mean_difference": 0.933, "mean_absolute_difference_as_percent_of_the_mean_size": 18.5, "mean_absolute_difference_in_changes_between_members_as_percent_of_their_mean_size": 44.5}, "HSE06 against r²SCAN+rVV10": {"on_each_member's_sign": {"agree": 3, "disagree": 0}, "on_each_pair's_order": {"agree": 3, "disagree": 0}, "mean_difference": -0.19, "mean_absolute_difference_as_percent_of_the_mean_size": 3.8, "mean_absolute_difference_in_changes_between_members_as_percent_of_their_mean_size": 12.9}}}, {"quantity": "the wurtzite phase's thickness coupling kt², in %", "methods_and_checks": ["DFT, for one domain at 0 K, from structures that the learned potential PET-MAD proposed. Each functional has its own relaxations. Against measurements, the coupling of stress-free cells in r²SCAN+rVV10 had errors of −4 to +94% (7 values) in AlN and its alloys."], "members": [{"member": "Mg", "r²SCAN+rVV10": 8.3, "r²SCAN": 7.7, "PBEsol": 9.3, "LDA": 9.9, "HSE06": 7.9}, {"member": "Ca", "r²SCAN+rVV10": 7.4, "r²SCAN": 6.6, "PBEsol": 8.7, "LDA": 9.7, "HSE06": 6.7}, {"member": "Zn", "note": "Its own record lists a doubt. In r²SCAN+rVV10, r²SCAN, PBEsol and LDA the wurtzite phase's gap is under 0.6 eV, where a functional's error in the gap can weigh heavily on the responses.", "r²SCAN+rVV10": 5.2, "r²SCAN": 4.8, "PBEsol": 5.9, "LDA": 6.3, "HSE06": 5.0}], "agreement": {"margin": 0.15, "all methods": {"on_each_member's_sign": {"agree": 3, "disagree": 0}, "on_each_pair's_order": {"agree": 3, "disagree": 0}}, "r²SCAN against r²SCAN+rVV10": {"on_each_member's_sign": {"agree": 3, "disagree": 0}, "on_each_pair's_order": {"agree": 3, "disagree": 0}, "mean_difference": -0.6, "mean_absolute_difference_as_percent_of_the_mean_size": 8.6, "mean_absolute_difference_in_changes_between_members_as_percent_of_their_mean_size": 12.9}, "PBEsol against r²SCAN+rVV10": {"on_each_member's_sign": {"agree": 3, "disagree": 0}, "on_each_pair's_order": {"agree": 3, "disagree": 0}, "mean_difference": 1.0, "mean_absolute_difference_as_percent_of_the_mean_size": 14.4, "mean_absolute_difference_in_changes_between_members_as_percent_of_their_mean_size": 19.4}, "LDA against r²SCAN+rVV10": {"on_each_member's_sign": {"agree": 3, "disagree": 0}, "on_each_pair's_order": {"agree": 3, "disagree": 0}, "mean_difference": 1.67, "mean_absolute_difference_as_percent_of_the_mean_size": 23.9, "mean_absolute_difference_in_changes_between_members_as_percent_of_their_mean_size": 38.7}, "HSE06 against r²SCAN+rVV10": {"on_each_member's_sign": {"agree": 3, "disagree": 0}, "on_each_pair's_order": {"agree": 3, "disagree": 0}, "mean_difference": -0.433, "mean_absolute_difference_as_percent_of_the_mean_size": 6.2, "mean_absolute_difference_in_changes_between_members_as_percent_of_their_mean_size": 16.1}}}, {"quantity": "the wurtzite phase's C33, in GPa", "methods_and_checks": ["DFT, for one domain at 0 K, from structures that the learned potential PET-MAD proposed. Each functional has its own relaxations. Against measurements, the stiffness of stress-free cells in r²SCAN+rVV10 had errors of −16 to +14% (19 values) in AlN and its alloys."], "members": [{"member": "Mg", "r²SCAN+rVV10": 299.0, "r²SCAN": 299.0, "PBEsol": 273.0, "LDA": 284.0, "HSE06": 299.0}, {"member": "Ca", "r²SCAN+rVV10": 261.0, "r²SCAN": 261.0, "PBEsol": 239.0, "LDA": 248.0, "HSE06": 261.0}, {"member": "Zn", "note": "Its own record lists a doubt. In r²SCAN+rVV10, r²SCAN, PBEsol and LDA the wurtzite phase's gap is under 0.6 eV, where a functional's error in the gap can weigh heavily on the responses.", "r²SCAN+rVV10": 340.0, "r²SCAN": 339.0, "PBEsol": 315.0, "LDA": 331.0, "HSE06": 337.0}], "agreement": {"margin": 1.5, "all methods": {"on_each_member's_sign": {"agree": 3, "disagree": 0}, "on_each_pair's_order": {"agree": 3, "disagree": 0}}, "r²SCAN against r²SCAN+rVV10": {"on_each_member's_sign": {"agree": 3, "disagree": 0}, "on_each_pair's_order": {"agree": 3, "disagree": 0}, "mean_difference": -0.333, "mean_absolute_difference_as_percent_of_the_mean_size": 0.1, "mean_absolute_difference_in_changes_between_members_as_percent_of_their_mean_size": 1.3}, "PBEsol against r²SCAN+rVV10": {"on_each_member's_sign": {"agree": 3, "disagree": 0}, "on_each_pair's_order": {"agree": 3, "disagree": 0}, "mean_difference": -24.3, "mean_absolute_difference_as_percent_of_the_mean_size": 8.1, "mean_absolute_difference_in_changes_between_members_as_percent_of_their_mean_size": 5.1}, "LDA against r²SCAN+rVV10": {"on_each_member's_sign": {"agree": 3, "disagree": 0}, "on_each_pair's_order": {"agree": 3, "disagree": 0}, "mean_difference": -12.3, "mean_absolute_difference_as_percent_of_the_mean_size": 4.1, "mean_absolute_difference_in_changes_between_members_as_percent_of_their_mean_size": 7.6}, "HSE06 against r²SCAN+rVV10": {"on_each_member's_sign": {"agree": 3, "disagree": 0}, "on_each_pair's_order": {"agree": 3, "disagree": 0}, "mean_difference": -1.0, "mean_absolute_difference_as_percent_of_the_mean_size": 0.3, "mean_absolute_difference_in_changes_between_members_as_percent_of_their_mean_size": 3.8}}}]}